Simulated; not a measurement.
{"formula": "K2Zr(BO3)2", "space_group": "R-3m", "property": "point defect", "of": {"defect": "Be on B's site"}, "method": {"name": "r²SCAN supercell at one k-point, searched from several starting structures in PBEsol, corrected for its size, and set against HSE06's band edges", "program": "VASP 6.6.1, with our DFT code for the band edges and the permittivity, and pydefect 0.10.1 for the correction", "known_error": "Twenty-four acceptors' levels were 0.26 eV from measured ones on average, and mostly too deep, and localised holes were up to 0.8 eV too deep; formation energies were 0.5 eV off for Schottky and Frenkel pairs, nearly all in halides, and a like calculation of neutral oxygen vacancies was 0.8 eV off."}, "notes": ["Charges from +1 to −1 were calculated, in a supercell of 66 atoms whose images lie 10.0 Å apart. There, at one mean-value k-point, away from Γ, VASP relaxed eight defect structures with PBEsol, and then, with r²SCAN, the best at each charge that the defect held. A relaxation stops, often at its first step in the second functional, once it is predicted to gain under 4 meV more in the first or 8 meV in the second, and that gain is counted. One that runs out of steps may have up to 50 meV left. The size correction (after Kumagai and Oba) uses a static permittivity of 7.7 to 9.7 by axis.", "The remaining notes are on the crystal's structure and ground state.", "The gap in r²SCAN is typically 20 to 30% too narrow, by our tests."], "caution": "Some of these results are doubtful; see the notes after them.", "values": {"host_band_gap_eV": 5.3, "stable_charges": [0, -1], "further_charges_may_be_stable": true, "transition_levels": [{"charges": "0/-1", "above_valence_band_eV": 1.06, "below_conduction_band_eV": 4.24, "kind": "hole localised at the defect"}], "formation_energy_with_fermi_level_at_valence_band_top_eV": {"+1": 2.31, "0": 1.35, "-1": 2.41}, "formation_energy_with_fermi_level_in_mid_gap_eV": -0.24, "growth_for_these_energies": {"favours_the_defect": "most", "chemical_potentials_from_elements_at_0_K_eV": {"Be": -4.86, "B": -5.87}, "in_equilibrium_with": ["O₂ gas at 1000 K and 1 bar", "solid BeO from the Materials Project", "solid K₄B₂O₅ (structure by analogy)", "solid K₄Zr₅O₁₂ from the Materials Project"]}, "unpaired_electrons": {"0": 1, "-1": 0}, "capture_of_a_carrier": {"charge_before": 0, "captures": "electron", "zero_phonon_line_eV": 4.24, "relaxation_energy_eV": 1.35, "mean_phonon_energy_meV": 73, "huang_rhys_factor": 18.6, "classical_barrier_to_nonradiative_capture_eV": 1.53, "emission_peak_if_radiative_eV": 2.88, "emission_width_at_300_K_eV": 0.79}}, "structure": {"cell": {"a": 5.297, "c": 17.456}, "sites": [["K", "6c", 0, 0, 0.21], ["Zr", "3a", 0, 0, 0], ["B", "6c", 0, 0, 0.404], ["O", "18h", 0.15, 0.85, 0.5955]], "relaxed_in": "r²SCAN", "starting_structure": "a measured one from the Crystallography Open Database"}, "ground_state": {"method": "r²SCAN", "program": "our DFT code", "energy_above_hull_meV_per_atom": 0, "magnetic_order": "none"}, "notes_on_the_results": {"notes": ["Aligned by the mean electrostatic potential, HSE06's valence-band top lies 0.81 eV below r²SCAN's, and its conduction-band bottom 0.35 eV above r²SCAN's, whose gap is 4.13 eV with the supercell's settings. Unless it is said below, a deep level stays put while those edges move, so its depth changes by that edge's shift.", "At the level (0/−1) the hole is localised on a single O (one with 1 Be, 3 K and 1 Zr neighbours). Its energy is taken from the orbital that it empties, in the distorted cell with that orbital filled, since r²SCAN would spread it out, and moves with the valence-band top from r²SCAN to HSE06. It isn't known whether the defect can turn positive, since no starting structure put a second hole into the first one's distortion.", "At a charge of −1, it has 3 O at 1.52 Å, where B had 3 O at 1.38 Å. At a charge of 0 the defect has the localised hole. 73% of its orbital is on one O, with 7% on another O nearby. The first O's bond to Be, of 1.52 Å, lengthens by 0.03 Å, its bond to Zr, of 1.97 Å, lengthens by 0.24 Å, and its 3 bonds to K, of 2.77 to 2.82 Å, lengthen by between 0.02 and 0.06 Å.", "At a charge of 0 the defect can capture an electron from the conduction-band bottom, which frees 4.24 eV. The atoms then move, by 2.1 amu^½ Å in mass-weighted distance, and give 1.35 eV to phonons, so the emission peaks at 2.88 eV. Of that relaxation, 0.46 eV is the correction for the cell's size, mostly for the ions' polarisation beyond it. The motion and its forces are only those within the cell. By the forces that set off that motion, the phonons' mean energy is 73 meV, and so the Huang–Rhys factor is 19. That makes the band 0.74 eV wide at half its height in the cold, and 0.79 eV at 300 K. The two states' parabolas cross 1.5 eV up, which is the classical barrier to capture without light. Any error in HSE06's gap passes into these energies. Stiff modes rule the phonons' mean energy, so the Huang–Rhys factor is a lower bound. The electron is taken from its band's edge, though by this method it first traps itself in this crystal, by 0.34 eV, which would lower the zero-phonon line by as much. In our tests in GaN, this method's emission peaks were 0.15 to 0.9 eV too low.", "By this method a hole also traps itself in the perfect crystal, by 0.45 eV, so no more than the rest of its depth binds it to the defect.", "O₂ is taken as no richer than at 1000 K and 1 bar, and all else is at 0 K. With the Fermi level less than 2.89 eV below the conduction-band bottom its energy is below zero, so it would form until it had pushed the Fermi level back.", "Only the nearest neighbours are listed, so longer bonds may be left out. HSE06 often makes so wide a gap too narrow, by a few tenths of an eV or, in the widest, by over 2 eV, so levels may lie further from one edge or both than is given, and one just inside the true gap may be missed. The edges' error also passes into the formation energies of charged states, and of those with a shallow or localised carrier."]}, "run_times": {"this_property": ["Our DFT code, r²SCAN single point (11 atoms, 108 k-points): 6 s on 4 vCPUs (Intel Xeon).", "Our DFT code, HSE06 single point with band energies (11 atoms, 50 k-points, bands at 1 k-point): 9 s on 16 vCPUs (AMD EPYC).", "Our DFT code, r²SCAN single point with band energies (11 atoms, 196 k-points, bands at 4 k-points): 6 s on 4 vCPUs (Intel Xeon).", "Our DFT code, r²SCAN DFPT Γ-point phonons, permittivity and Born charges with their ground state (11 atoms, 108 k-points, further k-points of its own for the field's response): 14 s on 16 vCPUs (Intel Xeon).", "pydefect, finite-size charge corrections, 11 runs: 2 to 6 s each on 4 vCPUs (AMD EPYC), summing to 32 s.", "Its runs, timed or not, include those on the perfect crystal, and any on an element, but not those behind its hull of competing phases."]}}